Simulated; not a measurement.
{"formula": "Pd7Te3", "space_group": "C2/m", "property": "Bader charges", "method": {"name": "r²SCAN, with Bader's analysis of the density", "program": "our DFT code", "known_error": "In our tests on over 100 crystals, our DFT code's and VASP's mean charges of an element differed by 0.01 e in the median, and by about 0.3 e at most, in perchlorates, where our DFT code's match a calculation with all the electrons."}, "notes": ["Sites are numbered by element in the order of the structure's list, and are given only where an element's atoms differ by 0.05 e or more.", "A Bader charge is not an oxidation state: in a salt it's usually smaller, and in an alloy it also counts how the atoms share the space.", "Our own script averages the atoms' charges, and gives any maximum of the density on a bond between two like atoms of a non-metal or metalloid to those atoms.", "Electrons between the atoms, as in an electride, count as an atom's unless the density has a maximum there.", "The values leave out spin–orbit coupling."], "structure": {"cell": {"a": 15.413, "b": 4.371, "c": 5.635, "beta": 109.27}, "sites": [["Pd", "2a", 0, 0, 0], ["Pd", "4i", 0.1862, 0, 0.6481], ["Pd", "4i", 0.3792, 0, 0.7132], ["Pd", "4i", 0.4308, 0, 0.2435], ["Te", "2c", 0, 0, 0.5], ["Te", "4i", 0.1932, 0, 0.1603]], "relaxed_in": "r²SCAN", "starting_structure": "a calculated one from the Alexandria database"}, "values": {"mean_charges_e": {"Pd": -0.12, "Te": 0.27}, "charges_of_unlike_sites_e": {"Te1": 0.38, "Te2": 0.22}, "mean_basin_volumes_Å3": {"Pd": 16.8, "Te": 20.6}}, "ground_state": {"method": "r²SCAN", "program": "our DFT code", "energy_above_hull_meV_per_atom": 102, "magnetic_order": "none"}, "run_times": {"this_property": ["Our DFT code, r²SCAN single point with Bader charges (10 atoms, 540 k-points): 13 s on 16 vCPUs (AMD EPYC)."]}}